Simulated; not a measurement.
{"material": "amorphous SiO₂/largely crystalline HfO₂ with an oxide layer of 75% V and 25% Zr", "family": "dipole layers between amorphous silica and largely crystalline hafnia", "design": {"dopant": "Zr", "codopant": "V", "share": 75}, "added_cations_1e14_per_cm2": {"V": 5.44, "Zr": 1.81}, "method": "Learned potentials made this structure. NEP89 quenched the two films, and PET-MAD relaxed them, and then, with every mass set to 25 u, melted the middle of the stack at 5000 K, held it at 3200 K for 4.5 ps, cooled it to 1400 K in 9 ps and then to 100 K, and relaxed it. r²SCAN at 500 eV (PAW, Γ point, dipole correction) then relaxed it for up to 12 steps, towards 0.12 eV/Å. Atoms tagged 0 stayed where the potentials put them, and those tagged 2 moved as one body. The undoped stacks' and crystalline oxides' values were calculated beforehand in the DFT code, with the same PAW files. A threshold shift is the vacuum step of a blank, which is the same stack with a layer of HfO₂, less this stack's.", "check_against_measurements": "This method missed its check: for six elements, differences between mean shifts were 0.32 V off, where 0.25 was allowed and predicting no change gives 0.44. That supports a large change's direction, and not its size. The other quantities are unchecked. No measured shift was compared for V. No measured shift was compared for Zr.", "limits": "There is no silicon channel, gate metal or fixed charge, and the layer was put at the interface by hand. The potentials have no explicit long-range electrostatics. PET-MAD's energies favour large dipoles more than r²SCAN's do, so it probably exaggerates differences between layers. The slab's free faces can set its gap. The melt's height is fixed by an assumed volume for each oxide, which the added thickness mostly repeats.", "note": "This is one small glass. Its step scatters from glass to glass by 0.6 to 1.2 V, depending on the layer, so only the mean of many is a prediction. A state's shares are as the DFT code divides it among the atoms, and another division would give other shares.", "zero_of_the_shifts": "The blank only adds HfO₂ to HfO₂, which should shift nothing, yet its vacuum step lies 0.26 ± 0.05 V from that of the stack with no layer, for an unknown cause. So the zero of these shifts is unsure by about that much, and those from the blank were mostly more negative than the measured ones. This layer's mean shift is negative from the blank and positive from the stack with no layer, so the calculation doesn't show which way it moves a threshold.", "threshold_shift_of_all_cells_V": {"mean": -0.141, "standard_error": 0.065, "cells": 125, "mean_from_the_stack_with_no_layer": 0.126}, "r2SCAN": {"vacuum_step_hafnia_less_silica_eV": -0.011, "slab_gap_eV": 1.667, "highest_filled_state_shares": {"O": 0.94, "Si": 0.0, "Hf": 0.06, "V": 0.0, "Zr": 0.0}, "lowest_empty_state_shares": {"O": 0.25, "Si": 0.0, "Hf": 0.04, "V": 0.71, "Zr": 0.0}, "threshold_shift_V": -1.664, "largest_force_left_eV_per_angstrom": 0.17, "dopants": {"V": {"effective_coordination_number": 3.88, "oxygen_bond_angstrom": 1.711, "share_of_its_oxygens_on_Si": 0.09, "share_of_its_oxygens_on_Hf": 0.78}, "Zr": {"effective_coordination_number": 4.75, "oxygen_bond_angstrom": 2.051, "share_of_its_oxygens_on_Si": 0.44, "share_of_its_oxygens_on_Hf": 0.44}}, "Si_O_Si_bridges": 44, "oxygens_on_one_Si": 7, "O_O_bonds": 0}, "structure_from_the_learned_potentials": {"cell_angstrom": [10.5, 10.5, 30.0], "elements": "O O O Si O O O Si Si Si O O O O Si O O O O O O O O O O Si Si O O O Si Si O Si O O Si O O O Si Si Si O Si O O Si O O O O O O O O Si O Si O O Si Si O Si O Si Si O Si O O O Hf O O Hf O O Hf O O O Hf O O Hf Hf Hf O O Hf Hf O O O Hf Hf O O O O O O O Hf O Hf Hf Hf O O O O O O O Hf O O Hf O O Hf O Hf O O O Hf Hf O Hf O O O O O O O O Hf Hf O O O V O O O V O V O O O O Zr O O O O Zr O V O V O O V O", "tags": "100111011010110110000010100110101110001000001010011100100010110000110111221221111112122221112211212222122111121212221111221121111111212112222121111111111111111111111111111", "positions_angstrom": [[0.464, 5.555, 17.634], [8.244, 7.063, 5.194], [1.873, 1.411, 7.013], [3.636, 5.572, 11.072], [5.104, 6.126, 10.716], [2.506, 6.649, 10.275], [1.326, 9.439, 7.282], [6.75, 6.12, 10.778], [9.841, 2.673, 9.623], [7.905, 9.722, 8.489], [10.342, 3.479, 15.588], [9.821, 8.393, 6.472], [7.283, 7.54, 11.394], [3.113, 5.686, 12.58], [4.308, 3.884, 6.402], [1.924, 2.275, 12.805], [5.784, 3.132, 10.07], [9.495, 9.501, 8.819], [7.973, 9.884, 5.278], [5.726, 4.216, 5.679], [7.394, 2.097, 5.546], [3.8, 10.243, 7.507], [9.794, 1.718, 12.674], [7.485, 3.846, 7.595], [7.371, 5.948, 9.286], [7.238, 3.66, 5.982], [0.405, 1.994, 6.762], [0.592, 2.801, 10.645], [7.151, 4.773, 11.596], [1.698, 5.361, 7.749], [4.424, 9.346, 12.768], [2.68, 9.256, 8.13], [3.34, 4.181, 10.316], [2.654, 1.231, 13.812], [8.802, 1.609, 10.243], [7.784, 0.582, 7.608], [1.443, 4.853, 6.218], [3.001, 4.612, 5.708], [4.982, 3.483, 12.496], [8.394, 4.509, 5.204], [8.338, 4.94, 8.453], [3.43, 1.327, 7.402], [1.965, 6.646, 8.688], [0.536, 7.417, 8.745], [7.142, 9.174, 11.394], [4.382, 4.26, 8.006], [9.282, 4.183, 9.503], [0.031, 8.687, 7.875], [7.431, 8.528, 7.45], [2.194, 9.37, 9.729], [3.608, 0.236, 12.957], [7.219, 9.755, 17.474], [0.649, 3.451, 6.125], [0.347, 5.81, 5.415], [6.987, 9.639, 9.822], [4.195, 2.248, 6.315], [9.213, 5.822, 5.73], [9.158, 5.789, 7.357], [6.31, 3.36, 11.617], [9.852, 1.128, 5.882], [3.978, 8.619, 11.365], [0.491, 2.747, 12.266], [8.248, 0.815, 6.054], [3.086, 7.684, 8.069], [8.273, 8.459, 6.035], [10.147, 2.132, 8.158], [2.448, 8.361, 10.986], [4.36, 3.341, 9.344], [3.798, 1.894, 8.875], [8.511, 1.231, 11.801], [1.571, 8.132, 12.276], [5.98, 9.588, 12.447], [9.22, 1.05, 22.53], [5.297, 9.886, 23.231], [5.166, 6.211, 20.873], [4.023, 2.744, 24.429], [5.496, 6.207, 22.919], [0.275, 10.082, 20.502], [9.627, 7.946, 21.98], [2.95, 3.297, 20.702], [5.541, 3.726, 15.577], [0.052, 2.829, 18.309], [2.956, 5.719, 15.301], [2.916, 7.769, 24.175], [5.638, 0.588, 19.304], [1.128, 4.42, 22.736], [5.39, 2.674, 22.888], [7.85, 1.007, 24.067], [0.459, 6.416, 22.718], [8.361, 10.12, 11.941], [1.558, 0.142, 17.727], [5.966, 2.804, 19.003], [2.676, 4.423, 24.038], [3.477, 9.724, 24.624], [9.007, 4.035, 22.172], [7.442, 6.696, 21.907], [0.058, 2.618, 22.996], [0.776, 1.268, 19.424], [6.096, 8.155, 23.72], [6.945, 5.994, 24.416], [3.883, 4.327, 22.393], [6.411, 4.392, 22.512], [9.262, 0.505, 15.874], [8.81, 9.528, 24.029], [1.222, 8.364, 23.266], [3.579, 0.119, 18.292], [7.199, 2.116, 12.156], [9.205, 6.655, 17.063], [8.273, 5.362, 20.674], [8.071, 7.628, 23.59], [5.6, 5.787, 13.995], [9.219, 2.677, 24.548], [4.664, 1.704, 17.3], [1.545, 2.753, 24.601], [1.647, 6.178, 24.48], [1.2, 0.761, 23.06], [3.078, 6.815, 18.708], [9.584, 8.833, 19.288], [6.101, 0.909, 15.1], [1.286, 8.348, 15.337], [10.308, 9.857, 22.467], [3.95, 7.797, 22.517], [9.446, 0.415, 18.553], [3.498, 5.34, 17.477], [6.234, 0.064, 24.806], [6.74, 5.461, 15.636], [5.52, 9.183, 21.249], [1.058, 2.439, 21.053], [0.125, 4.217, 12.89], [3.97, 7.643, 20.415], [5.811, 8.292, 16.939], [1.604, 0.543, 14.784], [7.982, 4.32, 23.914], [5.175, 6.37, 16.761], [6.514, 0.945, 22.502], [0.762, 7.704, 19.253], [7.935, 9.564, 20.27], [6.744, 2.759, 24.397], [9.375, 6.053, 23.926], [3.9, 0.947, 22.553], [4.101, 6.035, 24.438], [0.552, 9.99, 16.131], [2.776, 1.143, 24.199], [2.751, 1.768, 19.325], [9.844, 8.644, 17.268], [10.395, 5.618, 20.599], [8.266, 0.606, 17.268], [4.019, 8.353, 13.977], [2.134, 6.661, 21.192], [8.648, 6.94, 19.023], [6.31, 9.604, 19.842], [7.405, 2.018, 17.535], [0.618, 3.889, 17.13], [8.228, 4.973, 16.874], [4.918, 2.735, 20.711], [2.242, 3.676, 16.881], [10.143, 6.147, 14.977], [4.204, 4.51, 14.024], [3.639, 2.257, 14.655], [5.681, 8.193, 18.935], [4.793, 4.177, 18.305], [7.488, 7.355, 16.015], [2.335, 7.306, 14.129], [2.277, 4.604, 19.392], [5.107, 2.006, 15.693], [3.298, 9.464, 19.768], [9.748, 4.632, 14.392], [8.104, 4.571, 14.21], [7.386, 3.974, 19.673], [1.324, 6.194, 19.753], [4.265, 9.444, 16.798]]}, "structure_after_r2SCAN": {"cell_angstrom": [10.5, 10.5, 30.0], "elements": "O O O Si O O O Si Si Si O O O O Si O O O O O O O O O O Si Si O O O Si Si O Si O O Si O O O Si Si Si O Si O O Si O O O O O O O O Si O Si O O Si Si O Si O Si Si O Si O O O Hf O O Hf O O Hf O O O Hf O O Hf Hf Hf O O Hf Hf O O O Hf Hf O O O O O O O Hf O Hf Hf Hf O O O O O O O Hf O O Hf O O Hf O Hf O O O Hf Hf O Hf O O O O O O O O Hf Hf O O O V O O O V O V O O O O Zr O O O O Zr O V O V O O V O", "tags": "100111011010110110000010100110101110001000001010011100100010110000110111221221111112122221112211212222122111121212221111221121111111212112222121111111111111111111111111111", "positions_angstrom": [[0.787, 5.785, 17.568], [8.244, 7.063, 5.194], [1.873, 1.411, 7.013], [3.692, 5.608, 11.082], [5.163, 6.156, 10.705], [2.544, 6.67, 10.278], [1.326, 9.439, 7.282], [6.808, 6.136, 10.771], [9.881, 2.678, 9.621], [7.905, 9.722, 8.489], [10.798, 3.787, 15.519], [9.821, 8.393, 6.472], [7.388, 7.543, 11.361], [3.257, 5.768, 12.608], [4.308, 3.884, 6.402], [2.067, 2.205, 12.778], [5.797, 3.114, 10.089], [9.495, 9.501, 8.819], [7.973, 9.884, 5.278], [5.726, 4.216, 5.679], [7.394, 2.097, 5.546], [3.8, 10.243, 7.507], [9.908, 1.687, 12.636], [7.485, 3.846, 7.595], [7.382, 5.962, 9.259], [7.238, 3.66, 5.982], [0.405, 1.994, 6.762], [0.695, 2.699, 10.568], [7.248, 4.775, 11.542], [1.698, 5.361, 7.749], [4.514, 9.387, 12.776], [2.68, 9.256, 8.13], [3.387, 4.206, 10.339], [2.927, 1.356, 13.87], [8.827, 1.637, 10.246], [7.784, 0.582, 7.608], [1.443, 4.853, 6.218], [3.001, 4.612, 5.708], [5.11, 3.623, 12.541], [8.394, 4.509, 5.204], [8.338, 4.94, 8.453], [3.43, 1.327, 7.402], [1.965, 6.646, 8.688], [0.536, 7.417, 8.745], [7.222, 9.171, 11.394], [4.382, 4.26, 8.006], [9.323, 4.192, 9.485], [0.031, 8.687, 7.875], [7.431, 8.528, 7.45], [2.205, 9.383, 9.723], [3.859, 0.352, 13.005], [7.612, 10.04, 17.558], [0.649, 3.451, 6.125], [0.347, 5.81, 5.415], [7.009, 9.65, 9.83], [4.195, 2.248, 6.315], [9.213, 5.822, 5.73], [9.158, 5.789, 7.357], [6.381, 3.381, 11.616], [9.852, 1.128, 5.882], [4.028, 8.728, 11.343], [0.649, 2.648, 12.195], [8.248, 0.815, 6.054], [3.086, 7.684, 8.069], [8.273, 8.459, 6.035], [10.147, 2.132, 8.158], [2.5, 8.416, 11.006], [4.374, 3.339, 9.357], [3.798, 1.894, 8.875], [8.581, 1.242, 11.805], [1.636, 8.21, 12.299], [6.084, 9.548, 12.467], [9.715, 1.341, 22.638], [5.791, 10.177, 23.339], [5.686, 6.506, 20.967], [4.518, 3.035, 24.537], [5.99, 6.498, 23.026], [0.777, 10.369, 20.609], [10.142, 8.259, 21.996], [3.441, 3.558, 20.784], [5.848, 4.035, 15.611], [0.499, 3.055, 18.287], [3.304, 5.942, 15.36], [3.411, 8.06, 24.283], [6.098, 0.868, 19.376], [1.623, 4.711, 22.844], [5.884, 2.964, 22.996], [8.345, 1.298, 24.175], [0.953, 6.707, 22.826], [8.438, 10.129, 11.919], [2.012, 0.372, 17.863], [6.433, 3.074, 19.085], [3.171, 4.714, 24.146], [3.972, 10.015, 24.732], [9.501, 4.3, 22.291], [7.946, 6.988, 22.038], [0.552, 2.909, 23.103], [1.233, 1.562, 19.505], [6.59, 8.446, 23.828], [7.439, 6.285, 24.524], [4.377, 4.618, 22.501], [6.905, 4.683, 22.62], [9.685, 0.746, 15.994], [9.305, 9.819, 24.137], [1.716, 8.655, 23.374], [4.038, 0.406, 18.351], [7.273, 2.139, 12.169], [9.503, 6.885, 17.353], [8.695, 5.589, 20.831], [8.566, 7.919, 23.698], [5.974, 6.044, 13.961], [9.714, 2.968, 24.656], [5.101, 1.997, 17.339], [2.04, 3.044, 24.709], [2.141, 6.469, 24.588], [1.695, 1.052, 23.168], [3.565, 7.029, 18.819], [10.079, 9.074, 19.518], [6.492, 1.306, 15.115], [1.55, 8.513, 15.535], [10.802, 10.148, 22.575], [4.444, 8.088, 22.625], [9.902, 0.654, 18.688], [3.966, 5.605, 17.534], [6.728, 0.355, 24.914], [7.155, 5.752, 15.616], [6.002, 9.462, 21.339], [1.534, 2.725, 21.133], [0.322, 4.158, 12.705], [4.451, 7.902, 20.514], [6.24, 8.56, 17.019], [1.954, 0.678, 14.927], [8.477, 4.611, 24.022], [5.595, 6.638, 16.776], [7.008, 1.236, 22.61], [1.219, 7.884, 19.28], [8.374, 9.835, 20.34], [7.238, 3.05, 24.505], [9.869, 6.344, 24.034], [4.394, 1.238, 22.661], [4.596, 6.326, 24.546], [0.928, 10.186, 16.326], [3.27, 1.434, 24.307], [3.223, 2.043, 19.411], [10.175, 8.867, 17.484], [10.856, 5.869, 20.712], [8.715, 0.854, 17.403], [4.07, 8.409, 13.953], [2.604, 6.936, 21.309], [9.035, 7.129, 19.241], [6.75, 9.869, 19.906], [7.886, 2.281, 17.654], [1.04, 4.135, 17.105], [8.56, 5.221, 16.916], [5.408, 3.016, 20.806], [2.678, 3.954, 16.952], [10.9, 6.314, 14.433], [4.536, 4.832, 14.059], [3.9, 2.43, 14.676], [6.163, 8.432, 19.012], [5.231, 4.442, 18.408], [7.923, 7.608, 16.106], [2.345, 7.385, 14.209], [2.679, 4.851, 19.477], [5.406, 2.307, 15.7], [3.846, 9.712, 19.806], [10.216, 4.821, 14.218], [8.558, 4.977, 14.205], [7.867, 4.207, 19.774], [1.799, 6.418, 19.89], [4.725, 9.732, 16.848]]}, "run_times": ["melt and quench of 2 cells with the learned potential PET-MAD, 64 runs (171 atoms): 2,370 to 6,006 s each on 4 vCPUs (AMD EPYC, Intel Xeon).", "r²SCAN relaxation, 128 runs (171 atoms): 114 to 1,258 s each on 16 vCPUs (AMD EPYC, Intel Xeon).", "HSE06 single point, 3 runs (171 atoms): 1,173 to 1,382 s each on 16 vCPUs (Intel Xeon)."]}